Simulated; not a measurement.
{"formula": "TaNb2Mn8Al", "space_group": "P3m1", "property": "magnetic moments under pressure", "method": {"name": "r²SCAN, from cells of slightly less and more volume with the shape and atoms relaxed, at 0 K", "program": "dft", "known_error": "In our tests of r²SCAN on three strongly magnetic metals, the net moment's fall with pressure was within 12% of the measured one in two of them, but three times too small in YFe₂, and in 29 crystals whose d ln m/d ln V was 1 or more, another meta-GGA found no magnetic order in half, and typically differed by a factor of two in the rest."}, "notes": ["r²SCAN can give V, Cr or Mn moments that are too large, or that the real metal lacks, and may then make it far too soft. In one test, on ten metals in which a third or more of the atoms were of those elements and had at least 1 μB, three bulk moduli were 24 to 43% below the measured ones, and the rest within 18%.", "The values leave out spin–orbit coupling.", "The remaining notes are on the crystal's structure and ground state.", "A non-collinear magnetic order, of which none was calculated, may be lower.", "r²SCAN can give a metal moments that are too large, or that the real one lacks, and can choose the wrong order."], "caution": "The crystal's structure or ground state is in some doubt; see the notes after the results.", "structure": {"cell": {"a": 4.971, "c": 7.929}, "sites": [["Ta", "1a", 0, 0, 0], ["Nb", "1a", 0, 0, 0.3578], ["Nb", "1b", "1/3", "2/3", 0.8548], ["Mn", "1c", "2/3", "1/3", 0.4292], ["Mn", "1c", "2/3", "1/3", 0.9298], ["Mn", "3d", 0.4952, 0.5048, 0.1786], ["Mn", "3d", 0.8387, 0.1613, 0.6763], ["Al", "1b", "1/3", "2/3", 0.4904]], "relaxed_in": "r²SCAN", "starting_structure": "a calculated one, made by putting other elements into a structure from the Materials Project or the Crystallography Open Database and relaxing it with the learned potential PET-OMat"}, "values": {"log_moment_slope_with_log_volume": 2.11, "hydrostatic_bulk_modulus_GPa": 97.6}, "ground_state": {"method": "r²SCAN", "program": "dft", "energy_above_hull_meV_per_atom": 31, "magnetic_order": "antiferromagnetic"}, "notes_on_the_results": {"notes": ["With 2% less and more volume (steps of 0.02 in ln V), and the shape and atoms relaxed, in the same magnetic order, the pressure changes by +2.05 and −1.85 GPa, which is a bulk modulus of 97.6 GPa. Each 1% of volume changes a by 0.36% and c by 0.27%.", "The integral of the spin density's size, which is 2.06 μB per atom, changes by −4.32% when squeezed and by +4.13% when stretched, so d ln m/d ln V is 2.11.", "The remaining notes are on the crystal's structure and ground state.", "In its magnetic order, a distortion strains the crystal by up to 1.3% and shifts atoms by up to 0.09 Å, which is averaged out in the structure that is given."]}, "run_times": {"this_property": ["r²SCAN relaxation in a fixed cell, 7 runs (24 atoms, 280 k-points, spin-polarised): from 2.0 min (3 steps) to 4.2 min (6 steps) on 16 vCPUs (AMD EPYC), summing to 20 min."]}}